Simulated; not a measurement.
{"formula": "BiFe2CmO6", "space_group": "Pmc2_1", "property": "relaxed structure and formation energy", "method": {"name": "r²SCAN+U (U = 2.5 eV on Fe)", "program": "dft", "known_error": "On oxides and halides with a U in our tests, it missed measured formation enthalpies by 0.03 eV per atom and volumes by 1% on average."}, "notes": ["DFT took every step of the relaxation. No distortion of lower symmetry was looked for, except any that an order of spins or orbitals brings, so the crystal may be unstable against one.", "The values with spin–orbit coupling rest on a further run, with no atom moved and the spins started along c. All the others leave it out. With Pa to Cm we haven't tested the coupling's effect on the formation energy against measurement, and it can differ much between functionals and between programs.", "The hull is built from a list of measured and predicted phases of these elements, in the same method. Most of those were relaxed by a learned potential and then loosely by DFT, which in a few left the potential's cell as it was.", "The energies of the metals with a U, and of O₂, F₂ and Cl₂, each have a shift that is fitted to measured formation enthalpies.", "The density takes Cm's mass number as 247.", "A label such as O1 counts that element's sites, in the structure's order.", "Our list of phases has no other structure of this formula, so none was compared.", "Nearly all the compounds of Cm from which the hull is built are copies of like elements' compounds, so a missing competing phase is likelier than usual.", "Curium has no stable isotope, so this crystal is radioactive.", "In our tests on oxides, the gap in r²SCAN with a U missed measured ones by 0.5 eV on average, and was about as often too wide as too narrow.", "With spin–orbit coupling a gap in r²SCAN+U is usually too narrow, so it needn't be nearer the real one than the gap without.", "r²SCAN+U can choose the wrong magnetic order, or give one to a crystal that really has none."], "values": {"formation_energy_eV_per_atom": -2.117, "energy_above_hull_meV_per_atom": 17, "band_gap_eV": 2.48, "gap_is_direct": false, "least_direct_gap_eV": 2.54, "density_g_per_cm3": 9.23, "volume_Å3_per_atom": 11.95, "magnetic_order": "antiferromagnetic", "kind_of_order_is_decided_in_this_method": true, "net_moment_μB_per_formula_unit": 0.0, "formation_energy_with_spin_orbit_eV_per_atom": -2.06, "band_gap_with_spin_orbit_eV": 2.03, "dimensions_of_bonding": 3, "is_polar": true, "nearest_neighbours_Å": {"Fe–O": 2.01, "Bi–O": 2.27, "Cm–O": 2.33}, "neighbours": {"Bi": "8 O at 2.27 to 2.78 Å [2 more O at 3.22 to 3.27 Å]", "Fe": "6 O at 2.01 to 2.06 Å [FeO₆ octahedron]", "Cm": "8 O at 2.33 to 2.67 Å [1 more O at 3.19 Å]", "O1": "2 Fe at 2.03 Å (149° apart) and 2 Bi at 2.27 and 2.49 Å", "O2": "2 Fe at 2.01 Å (149° apart) and 2 Cm at 2.33 and 2.41 Å", "O3": "2 Fe at 2.03 and 2.06 Å (147° apart), 2 Bi at 2.32 and 2.72 Å and 1 Cm at 2.67 Å", "O4": "2 Fe at 2.02 and 2.03 Å (150° apart), 2 Cm at 2.37 and 2.55 Å and 1 Bi at 2.78 Å"}, "shortest_distances_of_other_pairs_Å": {"Fe–Cm": 3.17, "Bi–Fe": 3.23, "Cm–Cm": 3.81, "Bi–Bi": 3.85, "Fe–Fe": 3.87, "Bi–Cm": 3.94}, "lowest_mixture_of_other_formulas": [{"formula": "Fe5Cm3O12", "space_group": "Ia-3d", "share_of_atoms": 0.667, "formation_energy_eV_per_atom": -2.473, "structure_is_by_analogy": true}, {"formula": "Bi2O3", "space_group": "P2_1/c", "share_of_atoms": 0.25, "formation_energy_eV_per_atom": -1.373, "structure_is_from": "the Materials Project"}, {"formula": "Fe2O3", "space_group": "R-3c", "share_of_atoms": 0.083, "formation_energy_eV_per_atom": -1.703, "structure_is_from": "the Materials Project"}], "energy_above_that_mixture_meV_per_atom": 17}, "structure": {"cell": {"a": 7.797, "b": 5.43, "c": 5.643}, "sites": [["Bi", "2a", 0, 0.2412, 0], ["Fe", "4c", 0.2516, 0.2508, 0.4546], ["Cm", "2b", 0.5, 0.2647, 0.8987], ["O", "2a", 0, 0.3468, 0.4294], ["O", "2b", 0.5, 0.1555, 0.4844], ["O", "4c", 0.206, 0.0575, 0.7616], ["O", "4c", 0.3025, 0.4529, 0.1626]], "relaxed_in": "r²SCAN+U (U = 2.5 eV on Fe)", "before_relaxation": {"source": "a guess, made by putting other elements into another crystal's structure, with its cell estimated from like compounds, by learned potentials and a fit to DFT's volumes", "space_group": "Pmc2_1", "cell": {"a": 7.788, "b": 5.427, "c": 5.679}, "sites": [["Bi", "2a", 0, 0.2417, 0], ["Fe", "4c", 0.2539, 0.2489, 0.4475], ["Cm", "2b", 0.5, 0.2666, 0.8874], ["O", "2a", 0, 0.3487, 0.4261], ["O", "2b", 0.5, 0.144, 0.4889], ["O", "4c", 0.2071, 0.0646, 0.7643], ["O", "4c", 0.3089, 0.4472, 0.1554]]}}, "notes_on_the_results": {"notes": ["Through its 8 O, Bi shares faces with 2 Fe, edges with 2 Bi, 4 Fe and 2 Cm, and corners with 2 Bi, 2 Fe and 4 Cm. Through its 6 O, Fe shares faces with 1 Bi and 1 Cm, edges with 2 Bi and 2 Cm, and corners with 1 Bi, 6 Fe (Fe–O–Fe 147 to 150°) and 1 Cm. Through its 8 O, Cm shares faces with 2 Fe, edges with 2 Bi, 4 Fe and 2 Cm, and corners with 4 Bi, 2 Fe and 2 Cm.", "The formation energy is relative to rhombohedral Bi, Fe's fitted energy, antiferromagnetic distorted double hcp Cm and O₂'s fitted energy.", "The relaxed crystal is itself among the listed phases, one built by analogy with a form of GdBiFe₂O₆.", "Occupations of the d shells' natural orbitals, out of 1 for each spin, with U = 2.5 eV on Fe: Fe, majority 1.00 × 3, 0.99 × 2 and minority 0.27 × 2, 0.10, 0.09 × 2.", "The band gap is indirect, from a point near k = (0.05, 0.24, 0.16) to the zone-boundary point k = (0.5, 0.5, 0). The least direct gap lies at a point near k = (0, 0.22, 0.17). Here k is in the reciprocal axes of the conventional cell."]}, "run_times": {"relaxation_and_ground_state": ["r²SCAN+U single point, 29 runs (spin-polarised): from 52 s (20 atoms, 24 k-points, light settings) to 2.3 min (40 atoms, 12 k-points, light settings) on 4 vCPUs (Intel Xeon), summing to 40 min.", "r²SCAN+U single point, 3 runs (spin-polarised): from 32 s (40 atoms, 12 k-points, light settings) to 3.1 min (20 atoms, 160 k-points) on 16 vCPUs (Intel Xeon), summing to 5.5 min.", "r²SCAN+U relaxation, 3 runs (20 atoms, 36 k-points, spin-polarised): from 2.9 min (8 steps) to 3.9 min (9 steps) on 16 vCPUs (Intel Xeon), summing to 10 min.", "r²SCAN+U single point with band energies, 4 runs (20 atoms, spin-polarised): from 57 s (24 k-points, bands at 18 k-points) to 6.8 min (160 k-points, bands at 86 k-points) on 16 vCPUs (Intel Xeon), summing to 16 min.", "r²SCAN+U+SOC single point with band energies, 2 runs (20 atoms, 24 k-points): 4.8 min (bands at 18 k-points) and 55 min (with a search for the band edges over many further k-points) on 16 vCPUs (Intel Xeon).", "Together these used 27 vCPU-hours."]}}